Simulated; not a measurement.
{"material": "amorphous SiO₂/largely crystalline HfO₂ with an oxide layer of 75% Al and 25% Ti", "family": "dipole layers between amorphous silica and largely crystalline hafnia", "design": {"dopant": "Al", "codopant": "Ti", "share": 25}, "added_cations_1e14_per_cm2": {"Al": 5.44, "Ti": 1.81}, "method": "Learned potentials made this structure. NEP89 quenched the two films, and PET-MAD relaxed them, and then, with every mass set to 25 u, melted the middle of the stack at 5000 K, held it at 3200 K for 4.5 ps, cooled it to 1400 K in 9 ps and then to 100 K, and relaxed it. r²SCAN at 500 eV (PAW, Γ point, dipole correction) then relaxed it for up to 12 steps, towards 0.12 eV/Å. Atoms tagged 0 stayed where the potentials put them, and those tagged 2 moved as one body. The undoped stacks' and crystalline oxides' values were calculated beforehand in the DFT code, with the same PAW files. A threshold shift is the vacuum step of a blank, which is the same stack with a layer of HfO₂, less this stack's.", "check_against_measurements": "This method missed its check: for six elements, differences between mean shifts were 0.32 V off, where 0.25 was allowed and predicting no change gives 0.44. That supports a large change's direction, and not its size. The other quantities are unchecked. Measured with Al alone, in other stacks: +40 mV for each 10¹⁴/cm² (Suarez-Segovia et al., IEEE Electron Device Letters), and +0.12 V for 0.56 nm of its oxide (Zheng et al., IEEE Transactions on Electron Devices, 2022). Measured with Ti alone, in other stacks: about +0.25 V for 1 nm of its oxide (Maeng et al., Applied Physics Letters 96, 082905, 2010).", "limits": "There is no silicon channel, gate metal or fixed charge, and the layer was put at the interface by hand. The potentials have no explicit long-range electrostatics. PET-MAD's energies favour large dipoles more than r²SCAN's do, so it probably exaggerates differences between layers. The slab's free faces can set its gap. The melt's height is fixed by an assumed volume for each oxide, which the added thickness mostly repeats.", "note": "This is one small glass. Its step scatters from glass to glass by 0.6 to 1.2 V, depending on the layer, so only the mean of many is a prediction. A state's shares are as the DFT code divides it among the atoms, and another division would give other shares.", "zero_of_the_shifts": "The blank only adds HfO₂ to HfO₂, which should shift nothing, yet its vacuum step lies 0.26 ± 0.05 V from that of the stack with no layer, for an unknown cause. So the zero of these shifts is unsure by about that much, and those from the blank were mostly more negative than the measured ones.", "threshold_shift_of_all_cells_V": {"mean": 0.167, "standard_error": 0.069, "cells": 128, "mean_from_the_stack_with_no_layer": 0.431}, "r2SCAN": {"vacuum_step_hafnia_less_silica_eV": -0.468, "slab_gap_eV": 3.654, "highest_filled_state_shares": {"Si": 0.0, "O": 0.95, "Hf": 0.05, "Ti": 0.0, "Al": 0.0}, "lowest_empty_state_shares": {"Si": 0.0, "O": 0.24, "Hf": 0.07, "Ti": 0.68, "Al": 0.01}, "threshold_shift_V": -1.398, "largest_force_left_eV_per_angstrom": 0.12, "dopants": {"Al": {"effective_coordination_number": 4.18, "oxygen_bond_angstrom": 1.797, "share_of_its_oxygens_on_Si": 0.36, "share_of_its_oxygens_on_Hf": 0.5}, "Ti": {"effective_coordination_number": 4.05, "oxygen_bond_angstrom": 1.832, "share_of_its_oxygens_on_Si": 0.11, "share_of_its_oxygens_on_Hf": 0.67}}, "Si_O_Si_bridges": 42, "oxygens_on_one_Si": 12, "O_O_bonds": 0}, "structure_from_the_learned_potentials": {"cell_angstrom": [10.5, 10.5, 29.0], "elements": "Si O O O O Si O Si O O O O O O O O Si O O O O Si Si O Si Si Si Si O O O O O O O O O Si O O O Si Si O O O Si O Si Si Si Si O O Si O O O O O O O Si Si O O Si Si O Si O O O O O O O Hf O O O O O O Hf Hf Hf Hf Hf Hf Hf O O Hf Hf Hf Hf Hf Hf Hf Hf Hf Hf O O O O O Hf O O O Hf O O Hf O O O O O O O O O O O O O Hf O O Hf O O O O O Hf O O O O O Ti Al O O Al O O O O O O O Al O Ti Al Al O Al O O", "tags": "000001100110010111111111100010001000000110111110011101001001010011111110221112121112121112222121111112212212211121221112221222122211222211122112111111111111111111111", "positions_angstrom": [[9.438, 1.567, 7.591], [3.667, 6.087, 7.75], [10.252, 8.343, 5.971], [7.912, 2.169, 7.744], [0.241, 3.894, 8.872], [7.269, 9.95, 14.46], [7.057, 1.087, 14.421], [0.986, 3.529, 7.499], [6.335, 0.138, 7.506], [9.184, 0.799, 19.258], [5.499, 8.018, 12.141], [3.45, 8.221, 9.274], [4.907, 9.695, 5.614], [1.65, 1.992, 10.664], [9.073, 8.654, 8.47], [1.104, 5.777, 10.616], [8.817, 4.097, 12.414], [6.138, 1.153, 11.958], [9.634, 4.17, 11.059], [1.779, 2.147, 16.059], [2.941, 7.357, 11.726], [6.157, 8.146, 10.68], [6.871, 1.981, 13.109], [3.024, 9.665, 15.595], [10.384, 5.038, 9.933], [6.342, 1.71, 7.861], [2.511, 9.424, 8.684], [1.383, 8.343, 6.174], [9.09, 7.137, 13.399], [2.467, 2.821, 7.621], [5.47, 8.047, 7.554], [5.261, 2.635, 7.045], [5.938, 3.37, 13.437], [9.355, 0.16, 6.81], [1.267, 4.969, 6.825], [10.402, 2.577, 6.735], [9.43, 6.233, 9.211], [3.481, 10.419, 6.026], [10.253, 1.352, 8.985], [1.551, 10.086, 9.789], [5.577, 6.914, 9.769], [2.72, 5.62, 6.504], [9.868, 10.28, 15.907], [7.496, 5.01, 12.086], [5.912, 1.732, 9.429], [5.994, 9.664, 10.159], [2.871, 1.544, 11.644], [7.583, 8.795, 6.225], [6.082, 9.27, 6.69], [5.497, 0.666, 10.572], [4.24, 7.055, 12.572], [9.223, 7.712, 9.768], [2.229, 6.995, 5.74], [10.378, 0.401, 11.694], [9.071, 9.065, 6.881], [2.196, 9.582, 5.455], [2.182, 0.647, 12.868], [1.453, 8.596, 7.78], [3.56, 4.339, 5.838], [7.828, 7.923, 10.739], [3.37, 10.364, 7.666], [10.206, 8.069, 11.075], [4.518, 7.212, 8.563], [3.714, 2.834, 6.524], [8.257, 2.584, 12.593], [8.674, 3.65, 16.152], [0.571, 0.734, 13.192], [6.294, 5.019, 13.141], [4.346, 8.778, 17.8], [0.609, 0.831, 10.257], [3.899, 0.599, 10.792], [3.457, 1.497, 5.594], [0.268, 9.924, 21.518], [3.773, 2.15, 21.726], [2.003, 8.843, 19.859], [0.263, 3.379, 17.796], [0.765, 5.116, 15.542], [7.272, 0.678, 23.107], [5.583, 8.711, 19.922], [7.267, 9.924, 21.52], [5.728, 6.832, 16.727], [9.037, 6.573, 16.052], [5.177, 6.054, 18.974], [5.519, 7.085, 23.538], [6.769, 4.998, 19.603], [3.771, 0.676, 23.106], [0.008, 3.223, 15.4], [5.46, 2.526, 18.082], [3.751, 9.98, 19.31], [2.02, 8.515, 22.003], [9.02, 3.268, 22.022], [9.018, 4.642, 23.492], [2.021, 1.828, 23.542], [7.207, 10.268, 19.33], [5.52, 8.515, 22.002], [0.314, 9.948, 19.408], [8.796, 2.408, 17.98], [7.329, 5.221, 16.381], [9.128, 7.604, 17.808], [4.445, 8.232, 15.786], [2.17, 2.549, 18.102], [7.269, 5.934, 23.117], [3.769, 5.935, 23.116], [5.357, 0.74, 19.463], [9.019, 7.084, 23.538], [5.518, 9.889, 23.47], [7.839, 9.602, 12.986], [2.018, 4.642, 23.491], [5.521, 3.267, 22.023], [3.81, 7.195, 14.136], [3.234, 4.411, 14.481], [1.793, 3.505, 19.882], [0.269, 5.934, 23.116], [7.245, 3.76, 18.114], [3.768, 4.675, 21.537], [0.271, 0.678, 23.106], [1.935, 0.729, 19.018], [5.918, 9.223, 14.932], [10.347, 9.377, 17.247], [0.269, 4.676, 21.536], [5.519, 4.643, 23.491], [7.27, 4.676, 21.536], [3.615, 3.866, 17.986], [0.27, 2.153, 21.727], [9.023, 9.887, 23.471], [2.018, 7.084, 23.536], [3.881, 1.265, 17.423], [3.77, 7.398, 21.721], [0.269, 7.398, 21.719], [9.02, 8.514, 22.003], [7.749, 6.206, 18.324], [9.035, 3.653, 19.835], [2.022, 3.267, 22.022], [9.021, 1.827, 23.544], [7.269, 7.398, 21.72], [7.272, 2.152, 21.728], [0.003, 6.439, 18.651], [5.577, 3.386, 19.895], [0.218, 4.674, 19.45], [5.523, 1.827, 23.545], [2.021, 9.889, 23.471], [3.195, 6.403, 16.495], [9.199, 8.695, 19.782], [3.765, 9.923, 21.518], [2.384, 5.855, 14.92], [5.772, 7.726, 18.368], [5.53, 4.18, 16.565], [1.108, 6.622, 13.593], [9.994, 6.167, 14.482], [4.919, 5.553, 12.487], [0.194, 10.222, 14.453], [9.763, 1.327, 16.392], [6.746, 5.616, 14.524], [4.297, 1.677, 14.61], [8.421, 9.647, 15.579], [7.273, 8.761, 18.024], [4.43, 5.385, 17.351], [3.578, 2.852, 12.152], [3.169, 0.924, 15.702], [4.139, 3.155, 13.73], [8.798, 8.349, 12.329], [9.568, 4.526, 13.784], [1.256, 6.972, 11.844], [7.109, 1.262, 17.8], [0.235, 2.202, 13.713]]}, "structure_after_r2SCAN": {"cell_angstrom": [10.5, 10.5, 29.0], "elements": "Si O O O O Si O Si O O O O O O O O Si O O O O Si Si O Si Si Si Si O O O O O O O O O Si O O O Si Si O O O Si O Si Si Si Si O O Si O O O O O O O Si Si O O Si Si O Si O O O O O O O Hf O O O O O O Hf Hf Hf Hf Hf Hf Hf O O Hf Hf Hf Hf Hf Hf Hf Hf Hf Hf O O O O O Hf O O O Hf O O Hf O O O O O O O O O O O O O Hf O O Hf O O O O O Hf O O O O O Ti Al O O Al O O O O O O O Al O Ti Al Al O Al O O", "tags": "000001100110010111111111100010001000000110111110011101001001010011111110221112121112121112222121111112212212211121221112221222122211222211122112111111111111111111111", "positions_angstrom": [[9.438, 1.567, 7.591], [3.667, 6.087, 7.75], [10.252, 8.343, 5.971], [7.912, 2.169, 7.744], [0.241, 3.894, 8.872], [7.254, 10.056, 14.42], [7.024, 1.189, 14.418], [0.986, 3.529, 7.499], [6.335, 0.138, 7.506], [9.168, 1.041, 19.154], [5.492, 8.057, 12.121], [3.45, 8.221, 9.274], [4.907, 9.695, 5.614], [1.657, 2.025, 10.621], [9.073, 8.654, 8.47], [1.076, 5.793, 10.645], [8.785, 4.162, 12.366], [6.116, 1.228, 11.959], [9.601, 4.154, 11.013], [1.748, 2.319, 16.003], [2.919, 7.425, 11.68], [6.158, 8.183, 10.667], [6.83, 2.078, 13.105], [2.97, 9.817, 15.502], [10.38, 5.04, 9.931], [6.342, 1.71, 7.861], [2.511, 9.424, 8.684], [1.383, 8.343, 6.174], [9.057, 7.189, 13.273], [2.467, 2.821, 7.621], [5.47, 8.047, 7.554], [5.261, 2.635, 7.045], [5.911, 3.475, 13.41], [9.355, 0.16, 6.81], [1.267, 4.969, 6.825], [10.402, 2.577, 6.735], [9.43, 6.233, 9.211], [3.481, 10.419, 6.026], [10.253, 1.352, 8.985], [1.562, 10.099, 9.783], [5.589, 6.936, 9.763], [2.72, 5.62, 6.504], [9.845, 10.442, 15.838], [7.461, 5.056, 11.995], [5.912, 1.752, 9.422], [5.998, 9.706, 10.164], [2.876, 1.612, 11.617], [7.583, 8.795, 6.225], [6.082, 9.27, 6.69], [5.494, 0.706, 10.579], [4.209, 7.119, 12.534], [9.223, 7.716, 9.76], [2.229, 6.995, 5.74], [10.38, 0.434, 11.67], [9.071, 9.065, 6.881], [2.196, 9.582, 5.455], [2.179, 0.731, 12.838], [1.453, 8.596, 7.78], [3.56, 4.339, 5.838], [7.831, 7.972, 10.717], [3.37, 10.364, 7.666], [10.22, 8.127, 11.028], [4.518, 7.212, 8.563], [3.714, 2.834, 6.524], [8.227, 2.659, 12.604], [8.649, 3.822, 16.034], [0.57, 0.828, 13.151], [6.272, 5.11, 13.065], [4.301, 8.97, 17.704], [0.626, 0.849, 10.242], [3.898, 0.644, 10.788], [3.457, 1.497, 5.594], [0.219, 10.214, 21.414], [3.724, 2.441, 21.622], [1.976, 9.095, 19.753], [0.21, 3.58, 17.716], [0.722, 5.257, 15.491], [7.222, 0.968, 23.003], [5.529, 8.958, 19.812], [7.218, 10.214, 21.416], [5.698, 7.015, 16.634], [9.032, 6.762, 15.941], [5.206, 6.243, 18.879], [5.47, 7.375, 23.434], [6.815, 5.175, 19.486], [3.722, 0.967, 23.002], [-0.024, 3.358, 15.303], [5.424, 2.709, 18.012], [3.722, 10.224, 19.199], [1.97, 8.806, 21.899], [8.971, 3.559, 21.918], [8.969, 4.933, 23.388], [1.972, 2.118, 23.438], [7.192, 10.462, 19.224], [5.471, 8.805, 21.898], [0.282, 10.176, 19.318], [8.751, 2.606, 17.869], [7.302, 5.397, 16.273], [9.09, 7.815, 17.689], [4.394, 8.394, 15.712], [2.114, 2.769, 18.048], [7.22, 6.225, 23.013], [3.72, 6.225, 23.012], [5.343, 0.97, 19.377], [8.97, 7.374, 23.434], [5.469, 10.179, 23.365], [7.857, 9.716, 12.956], [1.968, 4.933, 23.387], [5.472, 3.557, 21.919], [3.791, 7.294, 14.09], [3.161, 4.533, 14.412], [1.751, 3.796, 19.772], [0.22, 6.224, 23.012], [7.194, 3.929, 17.969], [3.719, 4.965, 21.433], [0.222, 0.968, 23.002], [1.873, 0.992, 18.986], [5.891, 9.334, 14.851], [10.358, 9.58, 17.17], [0.22, 4.966, 21.432], [5.47, 4.933, 23.387], [7.221, 4.967, 21.432], [3.634, 4.007, 17.902], [0.221, 2.443, 21.623], [8.974, 10.178, 23.366], [1.969, 7.374, 23.432], [3.815, 1.392, 17.403], [3.721, 7.689, 21.617], [0.22, 7.688, 21.615], [8.971, 8.804, 21.899], [7.78, 6.372, 18.188], [8.942, 3.957, 19.721], [1.973, 3.557, 21.918], [8.972, 2.117, 23.44], [7.22, 7.688, 21.616], [7.223, 2.443, 21.624], [-0.015, 6.705, 18.564], [5.574, 3.617, 19.791], [0.162, 4.932, 19.342], [5.474, 2.118, 23.441], [1.972, 10.18, 23.367], [3.151, 6.546, 16.455], [9.126, 8.956, 19.676], [3.716, 10.213, 21.414], [2.336, 5.984, 14.892], [5.716, 7.93, 18.281], [5.493, 4.372, 16.427], [1.083, 6.789, 13.57], [9.97, 6.295, 14.407], [4.872, 5.611, 12.438], [0.178, 10.328, 14.405], [9.72, 1.5, 16.276], [6.748, 5.776, 14.404], [4.27, 1.824, 14.591], [8.407, 9.763, 15.544], [7.222, 8.934, 17.938], [4.427, 5.556, 17.278], [3.575, 2.93, 12.112], [3.128, 1.076, 15.677], [4.102, 3.288, 13.692], [8.808, 8.468, 12.285], [9.574, 4.638, 13.697], [1.232, 7.052, 11.812], [7.087, 1.432, 17.701], [0.229, 2.305, 13.629]]}, "run_times": ["melt and quench of 2 cells with the learned potential PET-MAD, 64 runs (165 atoms): 2,324 to 6,083 s each on 4 vCPUs (AMD EPYC, Intel Xeon).", "r²SCAN relaxation, 128 runs (165 atoms): 109 to 715 s each on 16 vCPUs (AMD EPYC, Intel Xeon).", "HSE06 single point, 4 runs (165 atoms): 461 to 932 s each on 16 vCPUs (AMD EPYC, Intel Xeon)."]}